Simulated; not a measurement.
{"formula": "Mg2RhIrO6", "space_group": "R3", "property": "magnetic ground state among collinear orders", "method": {"name": "r²SCAN", "program": "The DFT code, and the DFT code for spin–orbit coupling, in r²SCAN's locally collinear form", "known_error": "On oxides and halides that come out as metals without a U in our tests, it told rightly whether a magnet has a net moment or is an antiferromagnet in 25 of 44, and gave moments to 32 of 38 that have no magnetic order. Its competing phases and elements may have used any of our builds. Put on one zero, their energies agreed within 0.13 meV per atom in nine of ten, but about one magnetic run in fifty ended in another state."}, "notes": ["The moments are spins alone, and a site's is that within a sphere whose radius is about 0.4 of its atom's shortest bond. That holds only a third to three quarters of a 4d or 5d ion's spin.", "A label such as O1 counts that element's sites, in the structure's order.", "The values with spin–orbit coupling rest on a further run, with no atom moved and the spins started along c. All the others leave it out.", "Without a U, r²SCAN can turn an insulating oxide or halide with moments into a metal.", "The magnetic orders were compared without spin–orbit coupling, which is strong on Ir, and can change which is lowest.", "r²SCAN can give a metal moments that are too large, or that the real one lacks, and can choose the wrong order."], "caution": "Some of these results are doubtful; see the notes after them.", "values": {"magnetic_order": "ferromagnetic", "kind_of_order_is_decided_in_this_method": true, "net_moment_μB_per_formula_unit": 2.0, "magnetisation_T": 0.23, "site_moments_μB": {"Rh": 0.28, "Ir": 0.67, "O1": 0.12, "O2": 0.11}, "spin_polarisation_at_fermi_level_percent": -100, "whole_band_gap_of_the_insulating_spin_eV": 1.86, "with_spin_orbit": {"sizes_of_spin_moments_μB": {"Rh": 0.24, "Ir": 0.56}, "net_spin_moment_μB_per_formula_unit": 1.67}, "without_it_on_the_same_k_points": {"sizes_of_spin_moments_μB": {"Rh": 0.27, "Ir": 0.67}, "net_spin_moment_μB_per_formula_unit": 2.0}, "list_of_orders": [{"order": "parallel spins", "energy_meV_per_magnetic_atom": 0}, {"order": "spins opposed in 1/6 of the Ir–Rh pairs at 3.73 Å, 1/3 of the Ir–Ir pairs at 5.11 Å and 1/3 at 5.44 Å", "energy_meV_per_magnetic_atom": 26}, {"order": "spins opposed in 2/3 of the Ir–Ir pairs at 5.11 Å and 2/3 at 5.44 Å (0.1 μB on Rh)", "energy_meV_per_magnetic_atom": 41}]}, "structure": {"cell": {"a": 5.107, "c": 13.732}, "sites": [["Mg", "3a", 0, 0, 0], ["Mg", "3a", 0, 0, 0.4987], ["Rh", "3a", 0, 0, 0.2007], ["Ir", "3a", 0, 0, 0.7003], ["O", "9b", 0.0314, 0.3464, 0.7744], ["O", "9b", 0.0361, 0.679, 0.2759]], "relaxed_in": "r²SCAN", "starting_structure": "a calculated one from the Alexandria database"}, "ground_state": {"method": "r²SCAN", "program": "The DFT code, and the DFT code for spin–orbit coupling, in r²SCAN's locally collinear form", "energy_above_hull_meV_per_atom": 90}, "notes_on_the_results": {"notes": ["By their coarse meshes of k-points, the list's energies can be several meV off.", "The polarisation is averaged over about 0.1 eV, and is negative since it favours the minority spin.", "This is the lowest state found from ten collinear starts. The list's distances and energies, per Ir, are from rougher runs with fewer k-points, on the structure relaxed from parallel spins. With the two compared states relaxed and with the full k-points, the best other state of short period (spins opposed in 2/3 of the Ir–Ir pairs at 5.11 Å and 2/3 at 5.44 Å) lies 39 meV per Ir higher. An order that turns over less often, as with two layers up and two down, or unevenly, as with one spin in four, lies closer to parallel spins, at +25 meV per Ir with the full k-points, but isn't counted as the best other state. The list leaves out further states, from +63 up.", "The Rh and Ir ions lie on a symmetry axis and, by a rough count from the net moment, may have their d level partly filled, and no run started from a Jahn–Teller distortion that alternates from ion to ion. So r²SCAN could have missed a gap that needs such a distortion, or an order of the orbitals or charges.", "It is a half-metal, with its gap in the majority spin.", "Spin–orbit coupling takes the ground state's density of states at the Fermi level from 0.29 to 0.16 per eV per atom. The states vary steeply with energy near the Fermi level, so their average can be far from the density at that level itself.", "The run with the coupling was started afresh, and also from larger moments. The starts ended within 0.1 meV per atom of each other, and the first is given.", "With spin–orbit coupling, Ir's spin density can point many ways within each atom, and r²SCAN has no unique form for that. The run with it takes the locally collinear form, which follows the spin's direction at each point. The gap and Ir's spin can depend strongly on that choice, and on the code. The projected form, which is the DFT code's default and takes only the spin along one axis, tends to give narrower gaps, and the multicollinear form wider ones. None is known to be the most accurate.", "The integral of the spin density's size, whatever its direction, is 1.74 μB per formula unit with the coupling and 2.07 without it."]}}